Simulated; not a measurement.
{"formula": "Mn2(PO4)F", "space_group": "C2/c", "property": "electric field gradients and quadrupole couplings", "method": {"name": "r²SCAN+U (U = 1.7 eV on Mn)", "program": "dft", "known_error": "In our tests on 74 crystals, none a known magnet or with a U, 83 quadrupole couplings lay typically 10% from the measured ones, but small ones can be far off, and in four salts with nearly degenerate d orbitals Fe's Mössbauer splittings were mostly 1.6 to 3 times too large."}, "notes": ["The gradients are for atoms at rest. Vzz is the tensor's principal value of largest size. A coupling is the size of eQVzz/h, for the isotope's tabulated quadrupole moment Q (Stone, IAEA, INDC(NDS)-0833, 2021). A site's number counts its element's sites in the structure's order.", "The gradients are those of the magnetic state, whose order, uneven filling of the orbitals or slight distortion can give a site a gradient or an asymmetry that the structure's symmetry forbids. Where it makes a site's atoms differ, the largest is given. An NQR line leaves out the hyperfine field of that order, which would split it.", "The remaining notes are on the crystal's structure and ground state.", "In our tests on oxides of divalent Mn or Ni, the gap in r²SCAN with a U was mostly too narrow, by up to 1.8 eV.", "r²SCAN+U can choose the wrong magnetic order, or give one to a crystal that really has none."], "caution": "Some of these results are doubtful; see the notes after them.", "values": {"sites": {"Mn1": {"Vzz_1e21_V_per_m2": 5.33, "asymmetry": 0.4, "Vzz_axis": "at 56° to its shortest bond (to F)", "isotope": "55Mn", "quadrupole_coupling_size_MHz": 42.5, "highest_NQR_line_MHz": 12.4}, "Mn2": {"Vzz_1e21_V_per_m2": -3.84, "asymmetry": 0.94, "Vzz_axis": "at 14° to its shortest bond (to O)", "isotope": "55Mn", "quadrupole_coupling_size_MHz": 30.7, "highest_NQR_line_MHz": 8.19}, "P": {"Vzz_1e21_V_per_m2": 0.43, "asymmetry": 0.72}, "O1": {"Vzz_1e21_V_per_m2": 8.48, "asymmetry": 0.5, "isotope": "17O", "quadrupole_coupling_size_MHz": 5.25, "highest_NQR_line_MHz": 1.51}, "O2": {"Vzz_1e21_V_per_m2": 8.65, "asymmetry": 0.56, "isotope": "17O", "quadrupole_coupling_size_MHz": 5.35, "highest_NQR_line_MHz": 1.52}, "O3": {"Vzz_1e21_V_per_m2": 8.37, "asymmetry": 0.45, "isotope": "17O", "quadrupole_coupling_size_MHz": 5.18, "highest_NQR_line_MHz": 1.5}, "O4": {"Vzz_1e21_V_per_m2": 8.93, "asymmetry": 0.46, "isotope": "17O", "quadrupole_coupling_size_MHz": 5.53, "highest_NQR_line_MHz": 1.6}, "F": {"Vzz_1e21_V_per_m2": 3.05, "asymmetry": 0.4}}}, "structure": {"cell": {"a": 13.455, "b": 6.519, "c": 10.133, "beta": 120.19}, "sites": [["Mn", "8f", 0.0554, 0.2345, 0.4951], ["Mn", "8f", 0.1555, 0.3964, 0.8507], ["P", "8f", 0.1757, 0.0935, 0.3064], ["O", "8f", 0.0839, 0.0356, 0.1422], ["O", "8f", 0.1325, 0.2814, 0.3559], ["O", "8f", 0.1936, 0.0829, 0.9174], ["O", "8f", 0.2105, 0.3554, 0.6879], ["F", "8f", 0.0137, 0.4059, 0.8916]], "relaxed_in": "r²SCAN+U (U = 1.7 eV on Mn)", "starting_structure": "a measured one from the Crystallography Open Database"}, "ground_state": {"method": "r²SCAN+U", "program": "dft", "energy_above_hull_meV_per_atom": 0, "magnetic_order": "ferrimagnetic"}, "notes_on_the_results": {"notes": ["By Löwdin's projections, Mn1's d orbitals hold 5.19 electrons, and dxy + dx²−y² − (dxz + dyz)/2 − dz² is +0.03, with z along the axis of Vzz; Mn2's d orbitals hold 5.19 electrons, and dxy + dx²−y² − (dxz + dyz)/2 − dz² is −0.02, with z along the axis of Vzz. These counts move charge from anions to cations, so they compare only between sites with like neighbours, and to about 0.03 electron. A positive imbalance makes Vzz more positive, but uneven p orbitals, which aren't counted, often outweigh it.", "Where the asymmetry is near 1, Vzz's sign and axis say little.", "The remaining notes are on the crystal's structure and ground state.", "Its opposed Mn moments are equal, as in an antiferromagnet, and it counts as ferrimagnetic only because no symmetry relates their sites."]}, "run_times": {"this_property": ["r²SCAN+U single point with electric field gradients (32 atoms, 108 k-points, spin-polarised): 32 s on 16 vCPUs (AMD EPYC).", "r²SCAN+U single point (32 atoms, 108 k-points, spin-polarised): 50 s on 16 vCPUs (AMD EPYC).", "Together these used 22 vCPU-minutes."]}}